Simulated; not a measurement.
{"formula": "BHSe", "space_group": "C2/m", "property": "band gap", "method": {"name": "HSE06, without phonons or spin–orbit coupling, but for the values that name the coupling", "program": "dft", "known_error": "In our tests on 150 semiconductors to which it gave 1 to 4 eV, HSE06 missed the measured gap by 0.3 eV on average, and was up to about 1 eV too narrow in ionic ones."}, "notes": ["Coordinates of k are in the reciprocal axes of the conventional cell."], "values": {"band_gap_eV": 3.27, "gap_type": "indirect", "valence_top_at": "zone-boundary point k = (1, 0, 0)", "conduction_bottom_at": "zone-boundary point k = (1, 0, −0.5)", "least_direct_gap_eV": 3.3, "least_direct_gap_at": "zone-boundary point k = (1, 0, −0.5)", "band_gap_with_spin_orbit_eV": 3.22}, "structure": {"cell": {"a": 11.121, "b": 3.261, "c": 4.867, "beta": 90.52}, "sites": [["B", "4i", 0.1549, 0, 0.435], ["H", "4i", 0.0764, 0, 0.2671], ["Se", "4i", 0.336, 0, 0.3006]], "relaxed_in": "r²SCAN+rVV10", "starting_structure": "a calculated one from the Alexandria database"}, "ground_state": {"method": "r²SCAN+rVV10", "program": "dft", "energy_above_hull_meV_per_atom": 67, "band_gap_eV": 2.6, "magnetic_order": "none"}, "notes_on_the_results": {"notes": ["The gap with spin–orbit coupling is HSE06's, less the 0.05 eV that the coupling takes from the gap in r²SCAN on this structure."]}, "run_times": {"this_property": ["HSE06 single point with band energies (6 atoms, 135 k-points, bands at 4 k-points): 10 s on 16 vCPUs (Intel Xeon).", "r²SCAN single point, 2 runs (6 atoms): 6 s (480 k-points) and 9 s (135 k-points) on 4 vCPUs.", "r²SCAN single point with band energies, 2 runs (6 atoms, 135 k-points): 3 s (bands at 20 k-points) and 9 s (bands at 198 k-points) on 4 vCPUs.", "r²SCAN+SOC single point with band energies (6 atoms, 135 k-points, with a search for the band edges over many further k-points): 7 s on 16 vCPUs (Intel Xeon).", "Together these used 6.3 vCPU-minutes.", "Of these, the runs added for a study of the band edges with spin–orbit coupling (methods run: r²SCAN, r²SCAN+SOC) used 3.7 vCPU-minutes.", "A calculation may also rest on runs that weren't added for it."]}}